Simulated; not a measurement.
{"material": "amorphous SiO₂/largely crystalline HfO₂ with an oxide layer of 50% Ba and 50% Sr", "family": "dipole layers between amorphous silica and largely crystalline hafnia", "design": {"dopant": "Ba", "codopant": "Sr", "share": 50}, "added_cations_1e14_per_cm2": {"Ba": 3.63, "Sr": 3.63}, "method": "Learned potentials made this structure. NEP89 quenched the two films, and PET-MAD relaxed them, and then, with every mass set to 25 u, melted the middle of the stack at 5000 K, held it at 3200 K for 4.5 ps, cooled it to 1400 K in 9 ps and then to 100 K, and relaxed it. r²SCAN at 500 eV (PAW, Γ point, dipole correction) then relaxed it for up to 12 steps, towards 0.12 eV/Å. Atoms tagged 0 stayed where the potentials put them, and those tagged 2 moved as one body. The undoped stacks' and crystalline oxides' values were calculated beforehand in the DFT code, with the same PAW files. A threshold shift is the vacuum step of a blank, which is the same stack with a layer of HfO₂, less this stack's.", "check_against_measurements": "This method missed its check: for six elements, differences between mean shifts were 0.32 V off, where 0.25 was allowed and predicting no change gives 0.44. That supports a large change's direction, and not its size. The other quantities are unchecked. No measured shift was compared for Ba. Measured with Sr alone, in other stacks: the most negative of five caps of unknown dose (Kirsch et al., Applied Physics Letters, 2008), whose shifts were 0.25 to 0.6 V in size (Sivasubramani et al., VLSI Symposium 2007).", "limits": "There is no silicon channel, gate metal or fixed charge, and the layer was put at the interface by hand. The potentials have no explicit long-range electrostatics. PET-MAD's energies favour large dipoles more than r²SCAN's do, so it probably exaggerates differences between layers. The slab's free faces can set its gap. The melt's height is fixed by an assumed volume for each oxide, which the added thickness mostly repeats.", "note": "This is one small glass. Its step scatters from glass to glass by 0.6 to 1.2 V, depending on the layer, so only the mean of many is a prediction. A state's shares are as the DFT code divides it among the atoms, and another division would give other shares.", "zero_of_the_shifts": "The blank only adds HfO₂ to HfO₂, which should shift nothing, yet its vacuum step lies 0.26 ± 0.05 V from that of the stack with no layer, for an unknown cause. So the zero of these shifts is unsure by about that much, and those from the blank were mostly more negative than the measured ones.", "threshold_shift_of_all_cells_V": {"mean": -1.174, "standard_error": 0.09, "cells": 127, "mean_from_the_stack_with_no_layer": -0.912}, "r2SCAN": {"vacuum_step_hafnia_less_silica_eV": -0.398, "slab_gap_eV": 4.041, "highest_filled_state_shares": {"O": 0.95, "Si": 0.0, "Hf": 0.05, "Sr": 0.0, "Ba": 0.0}, "lowest_empty_state_shares": {"O": 0.59, "Si": 0.39, "Hf": 0.0, "Sr": 0.01, "Ba": 0.02}, "threshold_shift_V": -0.609, "largest_force_left_eV_per_angstrom": 0.567, "dopants": {"Ba": {"effective_coordination_number": 4.38, "oxygen_bond_angstrom": 2.656, "share_of_its_oxygens_on_Si": 0.94, "share_of_its_oxygens_on_Hf": 0.12}, "Sr": {"effective_coordination_number": 5.43, "oxygen_bond_angstrom": 2.54, "share_of_its_oxygens_on_Si": 0.68, "share_of_its_oxygens_on_Hf": 0.58}}, "Si_O_Si_bridges": 39, "oxygens_on_one_Si": 17, "O_O_bonds": 0}, "structure_from_the_learned_potentials": {"cell_angstrom": [10.5, 10.5, 29.0], "elements": "O Si O Si O O O O O O Si O Si O O O O Si O Si O O O Si O O Si O O O O Si Si Si O O Si O Si O O O O O O O Si Si Si O Si O Si Si O Si O O O O Si O Si Si O O O O O O Si O O Hf O O Hf Hf Hf Hf O Hf O O Hf O Hf Hf Hf Hf O Hf O O O Hf O O Hf Hf O O O O O O O O O O O Hf Hf O O O O O Hf O Hf Hf O Hf Hf O O O Hf O O O O O O O Hf O O O O O O O O O O Sr O O Sr Sr Ba O O O Sr Ba Ba Ba", "tags": "0111001110100100101001000110011000001110001100011101000001111011111110112112122221121222211112211221122221221212112122212112111222211211111212111111111111111111", "positions_angstrom": [[3.092, 1.121, 7.41], [0.024, 9.826, 9.404], [5.492, 5.887, 9.352], [6.414, 8.496, 10.827], [2.183, 6.984, 5.619], [3.866, 6.94, 7.659], [1.846, 1.998, 9.568], [9.757, 8.556, 8.918], [1.984, 0.97, 16.565], [9.058, 6.115, 8.328], [5.309, 5.58, 13.61], [5.565, 9.463, 7.252], [1.804, 0.98, 8.375], [0.138, 6.708, 10.561], [3.583, 2.873, 5.596], [0.832, 9.074, 6.257], [0.324, 1.629, 12.499], [8.568, 6.41, 6.818], [1.579, 9.946, 9.125], [7.041, 9.083, 7.813], [3.903, 4.361, 7.893], [8.845, 7.244, 15.148], [1.005, 6.893, 7.93], [4.42, 4.039, 6.379], [9.868, 6.897, 5.928], [7.174, 6.997, 11.075], [6.823, 0.976, 11.462], [9.535, 0.22, 5.249], [8.294, 2.97, 7.878], [9.916, 4.243, 14.664], [4.918, 8.41, 11.308], [8.001, 0.454, 5.782], [0.483, 0.132, 5.984], [3.167, 1.306, 5.805], [6.786, 10.088, 5.044], [8.024, 4.979, 6.195], [1.025, 4.336, 14.711], [7.42, 4.382, 10.211], [0.587, 1.396, 14.161], [7.524, 7.674, 7.06], [7.779, 2.079, 5.603], [0.487, 0.898, 7.431], [6.892, 8.877, 9.348], [7.259, 5.243, 16.456], [7.997, 10.326, 7.311], [5.934, 3.531, 6.585], [3.774, 6.914, 6.015], [8.016, 2.995, 9.536], [2.212, 10.07, 15.753], [4.382, 6.903, 13.774], [7.532, 3.424, 6.527], [5.524, 5.146, 11.972], [3.947, 5.738, 8.766], [5.308, 9.598, 5.655], [4.627, 8.132, 5.303], [0.841, 7.464, 6.406], [4.285, 0.281, 5.237], [7.061, 1.717, 9.972], [7.104, 9.808, 11.589], [9.832, 0.199, 10.502], [9.62, 1.563, 11.439], [4.343, 5.45, 5.551], [10.292, 6.925, 9.048], [6.387, 5.594, 10.646], [9.441, 2.767, 10.348], [1.57, 2.717, 14.428], [1.65, 4.724, 16.201], [3.005, 5.558, 10.026], [9.749, 1.174, 15.001], [1.712, 0.873, 5.172], [7.413, 6.648, 15.582], [5.441, 1.307, 12.14], [3.749, 3.085, 21.949], [6.594, 8.307, 18.549], [5.167, 4.576, 19.597], [8.95, 8.332, 23.904], [1.374, 8.339, 18.606], [10.246, 3.08, 23.532], [2.335, 8.333, 22.431], [4.998, 3.081, 23.534], [6.47, 10.081, 22.142], [6.621, 1.157, 18.364], [6.096, 1.866, 16.64], [8.999, 6.58, 21.946], [9.23, 10.099, 19.818], [8.949, 1.334, 23.904], [10.246, 6.58, 23.532], [10.248, 10.08, 23.533], [7.583, 1.331, 22.428], [1.328, 4.81, 18.3], [2.665, 10.006, 18.521], [3.85, 3.091, 19.893], [5.141, 8.273, 20.064], [8.998, 10.08, 21.946], [3.7, 8.334, 23.907], [6.852, 5.04, 18.48], [2.623, 8.213, 20.296], [3.7, 4.838, 23.908], [2.334, 4.834, 22.432], [4.007, 6.53, 19.794], [6.536, 7.892, 16.233], [0.89, 4.831, 23.954], [3.7, 1.334, 23.906], [8.95, 4.832, 23.905], [1.221, 6.583, 22.143], [0.238, 6.605, 18.231], [9.0, 3.081, 21.946], [6.143, 8.33, 23.952], [0.132, 10.075, 18.254], [6.472, 3.08, 22.143], [10.41, 4.772, 19.905], [4.998, 10.08, 23.533], [1.377, 1.29, 18.536], [7.824, 8.456, 20.268], [6.142, 1.331, 23.955], [7.981, 10.044, 18.117], [1.221, 3.081, 22.145], [1.221, 10.083, 22.144], [7.584, 4.831, 22.428], [5.42, 6.602, 18.237], [2.333, 1.332, 22.432], [9.399, 6.573, 19.857], [7.779, 3.121, 18.329], [7.583, 8.332, 22.429], [4.085, 10.054, 19.836], [2.605, 4.848, 20.226], [1.499, 8.732, 16.41], [3.749, 10.082, 21.948], [4.997, 6.58, 23.532], [6.47, 6.58, 22.141], [3.75, 6.584, 21.948], [7.892, 4.886, 20.27], [7.851, 1.271, 20.223], [0.892, 8.331, 23.956], [0.16, 3.009, 18.139], [2.582, 1.367, 20.289], [9.265, 3.044, 19.78], [5.434, 9.962, 18.25], [10.408, 8.354, 20.078], [0.892, 1.33, 23.956], [2.728, 6.6, 18.244], [6.142, 4.83, 23.954], [5.095, 1.494, 19.679], [3.723, 9.667, 15.436], [6.814, 6.106, 14.092], [8.014, 6.723, 18.429], [2.772, 3.082, 18.219], [9.53, 9.373, 16.109], [1.516, 5.26, 13.468], [1.469, 10.493, 14.286], [3.796, 7.172, 16.132], [3.825, 2.681, 15.916], [3.132, 3.124, 11.39], [4.742, 4.323, 14.398], [10.381, 1.334, 20.035], [8.216, 1.458, 12.247], [8.258, 3.01, 15.814], [9.376, 5.961, 12.84], [2.628, 7.201, 11.836], [5.529, 9.444, 13.844]]}, "structure_after_r2SCAN": {"cell_angstrom": [10.5, 10.5, 29.0], "elements": "O Si O Si O O O O O O Si O Si O O O O Si O Si O O O Si O O Si O O O O Si Si Si O O Si O Si O O O O O O O Si Si Si O Si O Si Si O Si O O O O Si O Si Si O O O O O O Si O O Hf O O Hf Hf Hf Hf O Hf O O Hf O Hf Hf Hf Hf O Hf O O O Hf O O Hf Hf O O O O O O O O O O O Hf Hf O O O O O Hf O Hf Hf O Hf Hf O O O Hf O O O O O O O Hf O O O O O O O O O O Sr O O Sr Sr Ba O O O Sr Ba Ba Ba", "tags": "0111001110100100101001000110011000001110001100011101000001111011111110112112122221121222211112211221122221221212112122212112111222211211111212111111111111111111", "positions_angstrom": [[3.092, 1.121, 7.41], [-0.075, 9.912, 9.12], [5.537, 5.841, 9.204], [6.35, 8.541, 10.752], [2.183, 6.984, 5.619], [3.866, 6.94, 7.659], [1.787, 2.043, 9.507], [9.734, 8.589, 8.658], [2.204, 0.409, 15.932], [9.058, 6.115, 8.328], [5.497, 5.325, 13.272], [5.565, 9.463, 7.252], [1.804, 0.98, 8.375], [0.156, 6.935, 10.504], [3.583, 2.873, 5.596], [0.832, 9.074, 6.257], [0.428, 1.247, 12.158], [8.568, 6.41, 6.818], [1.526, 9.962, 9.107], [7.041, 9.083, 7.813], [3.903, 4.361, 7.893], [9.291, 6.571, 14.552], [1.005, 6.893, 7.93], [4.42, 4.039, 6.379], [9.868, 6.897, 5.928], [7.044, 7.023, 11.04], [6.83, 1.002, 11.563], [9.535, 0.22, 5.249], [8.294, 2.97, 7.878], [10.111, 3.628, 14.096], [4.815, 8.56, 10.976], [8.001, 0.454, 5.782], [0.483, 0.132, 5.984], [3.167, 1.306, 5.805], [6.786, 10.088, 5.044], [8.024, 4.979, 6.195], [1.187, 3.797, 14.272], [7.607, 4.503, 10.082], [0.772, 0.914, 13.76], [7.524, 7.674, 7.06], [7.779, 2.079, 5.603], [0.487, 0.898, 7.431], [7.0, 8.904, 9.34], [7.631, 4.678, 15.869], [7.997, 10.326, 7.311], [5.934, 3.531, 6.585], [3.774, 6.914, 6.015], [8.023, 3.013, 9.526], [2.365, 9.503, 15.137], [4.652, 6.678, 13.3], [7.532, 3.424, 6.527], [5.603, 4.815, 11.672], [3.947, 5.738, 8.766], [5.308, 9.598, 5.655], [4.627, 8.132, 5.303], [0.841, 7.464, 6.406], [4.285, 0.281, 5.237], [6.988, 1.835, 10.08], [7.019, 9.824, 11.589], [9.598, 0.208, 10.179], [9.638, 1.451, 11.267], [4.343, 5.45, 5.551], [10.269, 7.009, 8.99], [6.43, 5.588, 10.495], [9.452, 2.766, 10.321], [1.806, 2.221, 13.98], [1.787, 4.2, 15.737], [3.033, 5.635, 10.038], [9.972, 0.652, 14.65], [1.712, 0.873, 5.172], [7.838, 6.099, 15.06], [5.62, 1.386, 12.504], [4.055, 2.507, 21.314], [6.916, 7.729, 17.962], [5.449, 3.989, 18.94], [9.256, 7.754, 23.269], [1.669, 7.779, 18.02], [10.553, 2.503, 22.897], [2.641, 7.755, 21.796], [5.305, 2.503, 22.899], [6.776, 9.503, 21.507], [6.925, 0.586, 17.742], [6.354, 1.106, 15.923], [9.305, 6.002, 21.311], [9.537, 9.536, 19.213], [9.256, 0.756, 23.269], [10.552, 6.002, 22.897], [10.554, 9.502, 22.898], [7.89, 0.753, 21.793], [1.602, 4.228, 17.82], [2.966, 9.434, 17.848], [4.155, 2.504, 19.259], [5.434, 7.708, 19.445], [9.305, 9.502, 21.312], [4.007, 7.756, 23.272], [7.155, 4.473, 17.863], [2.935, 7.664, 19.66], [4.006, 4.26, 23.273], [2.64, 4.256, 21.797], [4.333, 5.965, 19.13], [7.184, 7.443, 15.764], [1.197, 4.253, 23.319], [4.006, 0.756, 23.272], [9.256, 4.255, 23.27], [1.528, 6.005, 21.508], [0.556, 6.035, 17.674], [9.306, 2.503, 21.311], [6.449, 7.752, 23.317], [0.428, 9.51, 17.656], [6.778, 2.503, 21.508], [10.687, 4.194, 19.354], [5.304, 9.502, 22.898], [1.658, 0.732, 17.933], [8.146, 7.879, 19.653], [6.448, 0.753, 23.32], [8.28, 9.511, 17.527], [1.527, 2.503, 21.51], [1.527, 9.505, 21.509], [7.891, 4.253, 21.794], [5.782, 6.034, 17.632], [2.64, 0.754, 21.797], [9.704, 6.016, 19.257], [8.011, 2.505, 17.66], [7.89, 7.754, 21.794], [4.371, 9.468, 19.186], [2.903, 4.265, 19.598], [1.629, 8.168, 15.774], [4.055, 9.504, 21.313], [5.304, 6.002, 22.897], [6.776, 6.003, 21.506], [4.056, 6.006, 21.313], [8.184, 4.274, 19.635], [8.143, 0.711, 19.594], [1.198, 7.754, 23.321], [0.452, 2.446, 17.588], [2.888, 0.778, 19.651], [9.524, 2.46, 19.151], [5.737, 9.377, 17.603], [10.723, 7.801, 19.483], [1.198, 0.752, 23.321], [3.039, 6.046, 17.614], [6.448, 4.252, 23.319], [5.396, 0.92, 19.018], [3.8, 9.031, 14.7], [7.064, 5.673, 13.634], [8.343, 6.137, 17.836], [3.069, 2.488, 17.586], [9.721, 8.767, 15.567], [1.765, 4.84, 13.165], [1.57, 9.955, 13.698], [3.243, 6.248, 15.185], [4.107, 2.154, 15.26], [3.142, 3.247, 11.292], [4.813, 4.186, 14.156], [10.677, 0.765, 19.438], [8.315, 1.406, 12.215], [8.323, 2.429, 15.022], [9.568, 5.37, 12.28], [2.73, 7.578, 11.708], [6.019, 9.194, 14.151]]}, "run_times": ["melt and quench of 2 cells with the learned potential PET-MAD, 64 runs (160 atoms): 2,020 to 5,320 s each on 4 vCPUs (AMD EPYC, Intel Xeon).", "r²SCAN relaxation, 127 runs (160 atoms): 115 to 1,219 s each on 16 vCPUs (AMD EPYC, Intel Xeon).", "HSE06 single point, 4 runs (160 atoms): 393 to 486 s each on 16 vCPUs (AMD EPYC)."]}